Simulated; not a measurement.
{"material": "Ni₂P on β-Ga₂O₃(100)", "family": "contacts to zinc oxide and gallium oxide", "design": {"semiconductor": "beta-Ga2O3", "face": "(100)", "contact": "Ni2P"}, "name": "Ni₂P on β-Ga₂O₃(100)", "semiconductor": "beta-Ga2O3", "semiconductor_face": "(100)", "contact": "Ni2P", "contact_structure": "relaxed from COD 1537576", "contact_space_group": "P-62m", "spin": "none, so any magnetic order is left out", "terminating_element": null, "segregated_element": null, "method": "Periodic cells of alternating semiconductor and contact, each with two interfaces and its own orientation of the contact, which takes the strain. The learned potential PET-MAD chose each cell's endings and arrangement. The DFT code then relaxed all but the semiconductor's middle in r²SCAN (PAW, 480 eV). A barrier joins r²SCAN's Fermi level to the bulk's HSE06 band edges through the electrostatic potential in that middle. It and the interface energy are means of the cell's two interfaces. The interface energy is against the bulk semiconductor and the strained contact, whose strain energy is the learned potential's, at the chemical potentials given, which are in the middle of any range that is left free, and against the pure element for any added atoms. That with no reservoir has each cell at the potentials that favour it least, of those that the two crystals allow. A relaxation has settled once its forces are under 0.12 eV/Å and the next step promises under 0.03 eV, or once they are under 0.35 eV/Å and two steps have gained under 0.03 eV.", "check_against_measurements": {"summary": "This method failed its comparison with measurements on such contacts. Against published electron barriers of 28 contacts on ZnO and β-Ga₂O₃, it was 0.57 eV off (root mean square), and 0.28 eV too low on average. The difference between two contacts was 0.75 eV off, which is worse than the 0.25 eV of predicting none, as it makes barriers vary with the metal far more than measured ones do. Compounds and interface energies are unchecked. That comparison came before the search was made to favour stoichiometric faces, and a rerun of most of its cases was still worse than predicting none. The calculated gaps of ZnO and β-Ga₂O₃ are only 2.50 and 4.19 eV, against a measured 3.35 (as quoted in Allen's thesis, University of Canterbury, 2008) and 4.88 (as quoted by Mock et al., Physical Review B 96, 245205, 2017), so hole barriers are probably too low. So these values are this method's, and aren't known to be a real contact's.", "properties": {}}, "notes": ["every interface is clean and at 0 K; the search lets the outer 3 to 4 Å of each crystal mix, which for a reactive metal can take up most or all of the contact, as that may be only 11 Å thick", "the search is short and can miss the lowest arrangement, and the barriers have no image lowering or band bending", "the k-mesh is shifted to leave out the zone's centre, so states at a band's very edge aren't sampled; a negative barrier means that the Fermi level lies in the band, and its size is rough", "in choosing the cells, any more or less O than a stoichiometric face has was priced at whichever end of the semiconductor's range of chemical potentials favours it least"], "caution": "Some of these results are doubtful; see the notes after them.", "electron_barrier_eV": 0.47, "hole_barrier_eV": 3.72, "hse06_band_gap_eV": 4.19, "interface_energy_J_per_m2": 1.35, "interface_energy_with_no_reservoir_J_per_m2": 1.45, "values_are": "means over the cells", "cells_without_a_result": 0, "barrier_standard_error_eV": 0.16, "barrier_standard_error_is": "from the 0.27 eV by which such a contact's cells usually scatter", "chemical_potentials_against_the_elements_eV": {"Ga": -2.61, "O": -1.74, "Ni": -0.37, "P": -0.74}, "cells": [{"contact_face": "(10-11)", "contact_strains_percent": [0.5, -0.0], "area_angstrom2": 70.6, "formula": "Ga64Ni51O96P24", "electron_barrier_eV": 0.42, "hole_barrier_eV": 3.77, "interface_energy_J_per_m2": 1.42, "rough_electron_barriers_at_the_semiconductors_upper_and_lower_faces_from_the_field_in_its_middle_eV": [0.47, 0.37], "k_mesh": [6, 2, 1], "largest_force_eV_per_angstrom": 0.03, "relaxation_settled": true, "thickest_mixed_layer_angstrom": 0.0, "contact_atoms": 75, "contact_atoms_over_3.6_angstrom_from_the_semiconductors": 51, "structure_from_the_learned_potential": {"lattice_angstrom": [[0.0, 5.808, 0.0], [-12.153, 0.0, 0.0], [0.304, 1.456, 36.622]], "species": ["Ni", "Ni", "Ni", "Ni", "Ni", "Ni", "P", "P", "Ni", "Ni", "P", "P", "P", "Ni", "P", "Ni", "Ni", "Ni", "Ni", "Ni", "Ni", "O", "O", "Ga", "O", "O", "O", "O", "O", "O", "Ga", "Ga", "Ga", "Ga", "Ga", "Ga", "Ga", "O", "O", "O", "O", "O", "O", "O", "O", "Ga", "Ga", "Ga", "Ga", "Ga", "Ga", "Ga", "Ga", "O", "O", "O", "O", "O", "O", "O", "O", "O", "O", "O", "O", "O", "O", "O", "O", "Ga", "Ga", "Ga", "Ga", "Ga", "Ga", "Ga", "Ga", "O", "O", "O", "O", "O", "O", "O", "O", "Ga", "Ga", "Ga", "Ga", "Ga", "Ga", "Ga", "Ga", "O", "O", "O", "O", "O", "O", "O", "O", "O", "O", "O", "O", "O", "O", "O", "O", "Ga", "Ga", "Ga", "Ga", "Ga", "Ga", "Ga", "Ga", "O", "O", "O", "O", "O", "O", "O", "O", "Ga", "Ga", "Ga", "Ga", "Ga", "Ga", "Ga", "Ga", "O", "O", "O", "O", "O", "O", "O", "O", "O", "O", "O", "O", "O", "O", "O", "O", "Ga", "Ga", "Ga", "Ga", "Ga", "Ga", "Ga", "Ga", "O", "O", "O", "O", "O", "O", "O", "O", "Ga", "Ga", "Ga", "Ga", "Ga", "Ga", "Ga", "O", "O", "O", "O", "O", "Ga", "O", "O", "O", "Ni", "Ni", "Ni", "Ni", "Ni", "Ni", "P", "P", "P", "P", "Ni", "Ni", "P", "P", "Ni", "Ni", "Ni", "Ni", "Ni", "Ni", "Ni", "Ni", "Ni", "Ni", "P", "P", "Ni", "Ni", "P", "P", "P", "P", "Ni", "Ni", "Ni", "Ni", "Ni", "Ni", "Ni", "Ni", "Ni", "Ni", "P", "P", "Ni", "Ni", "P", "P", "P", "P", "Ni", "Ni", "Ni", "Ni"], "cartesian_positions_angstrom": [[-2.806, 4.268, -15.524], [-8.803, 1.355, -15.539], [-5.351, 4.456, -15.317], [-11.332, 1.574, -15.265], [-1.563, 0.684, -15.0], [-7.714, 3.65, -14.837], [-1.372, 2.879, -14.614], [-7.505, 5.753, -14.448], [-9.797, 5.164, -14.301], [-3.565, 2.236, -14.22], [-9.646, 2.919, -14.025], [-3.501, 0.046, -13.958], [-5.941, 2.825, -13.745], [-5.573, 0.701, -13.838], [-12.033, 5.736, -13.681], [-11.702, 3.603, -13.628], [-7.898, 1.73, -13.189], [-1.832, 4.608, -13.177], [-4.515, 4.235, -12.983], [-10.65, 1.378, -12.914], [-1.13, 1.648, -12.865], [-7.607, 1.621, -11.1], [-1.582, 4.261, -11.07], [-12.116, 2.969, -10.931], [-7.588, 4.178, -10.973], [-4.573, 1.709, -10.972], [-10.546, 1.593, -10.962], [-4.559, 4.278, -10.982], [-1.574, 1.649, -10.952], [-10.579, 4.183, -10.937], [-3.071, 2.944, -10.772], [-6.09, 2.94, -10.786], [-9.085, 2.945, -10.732], [-7.592, 0.009, -10.087], [-4.566, 0.106, -10.036], [-1.533, 0.016, -10.025], [-10.611, -0.023, -10.004], [-0.005, 0.048, -9.036], [-6.093, 0.069, -9.036], [-9.078, 0.044, -9.016], [-3.049, 0.063, -9.014], [-0.008, 2.907, -8.981], [-3.042, 2.934, -8.885], [-6.082, 2.907, -8.881], [-9.096, 2.873, -8.856], [-1.496, 2.929, -7.868], [-10.661, 2.922, -7.874], [-4.56, 2.94, -7.825], [-7.586, 2.934, -7.8], [-0.0, 5.755, -7.041], [-6.079, 5.761, -7.041], [-9.113, 5.747, -7.042], [-3.035, 5.753, -7.038], [-10.641, 4.546, -7.043], [-1.512, 4.547, -7.025], [-4.56, 4.56, -7.0], [-7.588, 4.552, -6.979], [-10.647, 1.339, -6.915], [-1.51, 1.345, -6.913], [-4.556, 1.343, -6.901], [-7.589, 1.335, -6.883], [-3.03, 0.153, -5.072], [-0.0, 0.152, -5.071], [-9.128, 0.152, -5.072], [-6.07, 0.156, -5.062], [-3.038, 2.77, -4.931], [0.0, 2.77, -4.931], [-9.115, 2.77, -4.931], [-6.076, 2.77, -4.931], [-1.519, 1.561, -4.864], [-10.634, 1.561, -4.864], [-7.596, 1.561, -4.864], [-4.557, 1.561, -4.864], [-3.038, 4.38, -4.054], [0.0, 4.38, -4.054], [-9.115, 4.38, -4.054], [-6.076, 4.38, -4.054], [-1.519, 4.423, -3.02], [-10.634, 4.423, -3.02], [-7.596, 4.423, -3.02], [-4.557, 4.423, -3.02], [-1.519, 1.426, -2.931], [-10.634, 1.426, -2.931], [-7.596, 1.426, -2.931], [-4.557, 1.426, -2.931], [0.0, 1.469, -1.897], [-9.115, 1.469, -1.897], [-6.076, 1.469, -1.897], [-3.038, 1.469, -1.897], [-1.519, 4.288, -1.087], [-10.634, 4.288, -1.087], [-7.596, 4.288, -1.087], [-4.557, 4.288, -1.087], [0.0, 3.079, -1.02], [-9.115, 3.079, -1.02], [-6.076, 3.079, -1.02], [-3.038, 3.079, -1.02], [0.0, 5.69, -0.913], [-9.115, 5.69, -0.913], [-6.076, 5.69, -0.913], [-3.038, 5.69, -0.913], [-1.519, 4.504, 0.913], [-10.634, 4.504, 0.913], [-7.596, 4.504, 0.913], [-4.557, 4.504, 0.913], [-1.519, 1.308, 1.02], [-10.634, 1.308, 1.02], [-7.596, 1.308, 1.02], [-4.557, 1.308, 1.02], [0.0, 0.099, 1.087], [-9.115, 0.099, 1.087], [-6.076, 0.099, 1.087], [-3.038, 0.099, 1.087], [-1.519, 2.918, 1.897], [-10.634, 2.918, 1.897], [-7.596, 2.918, 1.897], [-4.557, 2.918, 1.897], [0.0, 2.961, 2.931], [-9.115, 2.961, 2.931], [-6.076, 2.961, 2.931], [-3.038, 2.961, 2.931], [0.0, 5.772, 3.02], [-9.115, 5.772, 3.02], [-6.076, 5.772, 3.02], [-3.038, 5.772, 3.02], [-10.634, 0.006, 4.054], [-7.596, 0.006, 4.054], [-4.557, 0.006, 4.054], [-1.519, 0.006, 4.054], [0.0, 2.826, 4.864], [-9.115, 2.826, 4.864], [-6.076, 2.826, 4.864], [-3.038, 2.826, 4.864], [-10.634, 1.616, 4.931], [-7.596, 1.616, 4.931], [-4.557, 1.616, 4.931], [-1.519, 1.616, 4.931], [-10.626, 4.231, 5.07], [-7.597, 4.232, 5.069], [-4.558, 4.235, 5.072], [-1.524, 4.232, 5.067], [-0.001, 3.045, 6.891], [-3.038, 3.052, 6.903], [-6.081, 3.046, 6.898], [-9.109, 3.036, 6.912], [-0.001, 5.634, 6.982], [-6.084, 5.646, 7.01], [-3.041, 5.638, 7.026], [-9.108, 5.627, 7.025], [-1.519, 4.438, 7.042], [-10.635, 4.433, 7.044], [-4.566, 4.444, 7.046], [-7.591, 4.431, 7.047], [-0.003, 1.445, 7.805], [-3.038, 1.46, 7.834], [-6.089, 1.458, 7.84], [-9.097, 1.443, 7.847], [-10.642, 1.44, 8.862], [-1.509, 1.477, 8.876], [-4.565, 1.512, 8.88], [-7.588, 1.478, 8.926], [-10.654, 4.306, 9.027], [-1.501, 4.338, 9.034], [-4.577, 4.348, 9.033], [-7.577, 4.316, 9.044], [-9.118, 4.275, 10.02], [-3.039, 4.419, 10.017], [-12.152, 4.308, 10.084], [-6.075, 4.412, 10.088], [-10.651, 1.458, 10.745], [-4.562, 1.449, 10.767], [-1.513, 1.454, 10.776], [-3.051, 2.78, 10.963], [-3.033, 0.22, 10.939], [-9.15, 0.099, 10.963], [-9.136, 2.669, 10.969], [-0.006, 2.684, 10.998], [-7.593, 1.459, 10.849], [-6.073, 0.23, 11.005], [-12.136, 0.128, 11.061], [-6.039, 2.803, 11.1], [-9.174, 5.669, 12.907], [-3.136, 2.746, 12.921], [-5.825, 3.125, 13.124], [-11.907, 0.263, 13.139], [-8.113, 2.098, 13.644], [-2.052, 5.023, 13.758], [-7.795, 4.232, 13.68], [-1.718, 1.347, 13.708], [-4.103, 4.341, 13.957], [-10.166, 1.434, 13.98], [-4.012, 0.769, 14.233], [-10.027, 3.673, 14.268], [-0.127, 4.277, 14.375], [-6.248, 1.363, 14.419], [-6.052, 5.054, 14.769], [-12.115, 2.176, 14.797], [-8.44, 0.105, 15.24], [-2.378, 2.985, 15.25], [-11.005, 5.693, 15.491], [-4.934, 2.79, 15.482], [-7.522, 3.193, 15.846], [-1.441, 0.316, 15.879], [-9.856, 2.103, 16.229], [-3.777, 5.005, 16.208], [-9.592, 4.284, 16.466], [-3.528, 1.377, 16.465], [-11.868, 3.689, 16.896], [-5.823, 0.787, 16.848], [-11.883, 1.406, 16.908], [-5.815, 4.299, 16.88], [-8.119, 1.389, 17.3], [-2.028, 4.295, 17.28], [-7.859, 5.063, 17.578], [-1.784, 2.163, 17.578], [-10.228, 0.212, 17.994], [-4.169, 3.096, 17.994], [-0.634, 5.669, 18.264], [-6.73, 2.772, 18.267], [-9.3, 3.1, 18.591], [-3.223, 0.186, 18.57], [-11.697, 2.151, 19.04], [-5.594, 5.081, 18.958], [-11.388, 4.288, 19.241], [-5.341, 1.405, 19.266], [-1.656, 3.719, 19.625], [-7.651, 0.805, 19.674], [-1.601, 1.368, 19.637], [-7.635, 4.321, 19.668], [-9.929, 1.392, 20.122], [-3.888, 4.288, 20.135], [-9.659, 5.028, 20.34], [-3.625, 2.116, 20.396], [-12.057, 0.161, 20.703], [-5.949, 3.222, 20.676]]}, "structure_relaxed_in_r2scan": {"lattice_angstrom": [[0.0, 5.808, 0.0], [-12.153, 0.0, 0.0], [0.279, 1.436, 36.547]], "species": ["Ni", "Ni", "Ni", "Ni", "Ni", "Ni", "P", "P", "Ni", "Ni", "P", "P", "P", "Ni", "P", "Ni", "Ni", "Ni", "Ni", "Ni", "Ni", "O", "O", "Ga", "O", "O", "O", "O", "O", "O", "Ga", "Ga", "Ga", "Ga", "Ga", "Ga", "Ga", "O", "O", "O", "O", "O", "O", "O", "O", "Ga", "Ga", "Ga", "Ga", "Ga", "Ga", "Ga", "Ga", "O", "O", "O", "O", "O", "O", "O", "O", "O", "O", "O", "O", "O", "O", "O", "O", "Ga", "Ga", "Ga", "Ga", "Ga", "Ga", "Ga", "Ga", "O", "O", "O", "O", "O", "O", "O", "O", "Ga", "Ga", "Ga", "Ga", "Ga", "Ga", "Ga", "Ga", "O", "O", "O", "O", "O", "O", "O", "O", "O", "O", "O", "O", "O", "O", "O", "O", "Ga", "Ga", "Ga", "Ga", "Ga", "Ga", "Ga", "Ga", "O", "O", "O", "O", "O", "O", "O", "O", "Ga", "Ga", "Ga", "Ga", "Ga", "Ga", "Ga", "Ga", "O", "O", "O", "O", "O", "O", "O", "O", "O", "O", "O", "O", "O", "O", "O", "O", "Ga", "Ga", "Ga", "Ga", "Ga", "Ga", "Ga", "Ga", "O", "O", "O", "O", "O", "O", "O", "O", "Ga", "Ga", "Ga", "Ga", "Ga", "Ga", "Ga", "O", "O", "O", "O", "O", "Ga", "O", "O", "O", "Ni", "Ni", "Ni", "Ni", "Ni", "Ni", "P", "P", "P", "P", "Ni", "Ni", "P", "P", "Ni", "Ni", "Ni", "Ni", "Ni", "Ni", "Ni", "Ni", "Ni", "Ni", "P", "P", "Ni", "Ni", "P", "P", "P", "P", "Ni", "Ni", "Ni", "Ni", "Ni", "Ni", "Ni", "Ni", "Ni", "Ni", "P", "P", "Ni", "Ni", "P", "P", "P", "P", "Ni", "Ni", "Ni", "Ni"], "cartesian_positions_angstrom": [[-2.774, 4.211, -15.57], [-8.832, 1.313, -15.531], [-5.327, 4.431, -15.275], [-11.38, 1.587, -15.274], [-1.603, 0.68, -14.956], [-7.686, 3.603, -14.833], [-1.345, 2.848, -14.591], [-7.456, 5.714, -14.488], [-9.748, 5.12, -14.281], [-3.604, 2.207, -14.261], [-9.627, 2.896, -14.005], [-3.52, -0.017, -13.977], [-5.924, 2.785, -13.698], [-5.563, 0.672, -13.799], [-12.028, 5.723, -13.666], [-11.669, 3.595, -13.603], [-7.891, 1.678, -13.236], [-1.811, 4.586, -13.267], [-4.534, 4.226, -12.928], [-10.608, 1.346, -12.916], [-1.005, 1.672, -12.804], [-7.604, 1.638, -11.049], [-1.602, 4.239, -10.973], [-12.102, 3.015, -11.011], [-7.587, 4.189, -10.919], [-4.582, 1.723, -10.902], [-10.489, 1.594, -10.939], [-4.568, 4.282, -10.931], [-1.646, 1.611, -10.926], [-10.545, 4.19, -10.872], [-3.064, 2.937, -10.749], [-6.089, 2.951, -10.787], [-9.072, 2.951, -10.698], [-7.592, 0.027, -10.07], [-4.57, 0.11, -10.012], [-1.549, 0.012, -10.001], [-10.602, -0.001, -9.991], [-0.003, 0.05, -9.01], [-6.096, 0.071, -8.991], [-9.073, 0.046, -8.97], [-3.064, 0.058, -8.96], [-0.002, 2.898, -8.98], [-3.048, 2.934, -8.844], [-6.085, 2.92, -8.849], [-9.09, 2.878, -8.811], [-1.486, 2.928, -7.884], [-10.671, 2.928, -7.882], [-4.563, 2.942, -7.815], [-7.581, 2.941, -7.783], [-0.001, 5.754, -7.049], [-6.079, 5.757, -7.037], [-9.115, 5.744, -7.039], [-3.034, 5.74, -7.033], [-10.643, 4.539, -6.997], [-1.506, 4.536, -6.987], [-4.566, 4.55, -6.942], [-7.59, 4.55, -6.92], [-10.648, 1.343, -6.884], [-1.507, 1.346, -6.883], [-4.561, 1.341, -6.863], [-7.586, 1.336, -6.848], [-3.028, 0.16, -5.042], [-0.002, 0.16, -5.04], [-9.13, 0.16, -5.04], [-6.072, 0.166, -5.026], [-3.038, 2.77, -4.931], [0.0, 2.77, -4.931], [-9.115, 2.77, -4.931], [-6.076, 2.77, -4.931], [-1.519, 1.561, -4.864], [-10.634, 1.561, -4.864], [-7.596, 1.561, -4.864], [-4.557, 1.561, -4.864], [-3.038, 4.38, -4.054], [0.0, 4.38, -4.054], [-9.115, 4.38, -4.054], [-6.076, 4.38, -4.054], [-1.519, 4.423, -3.02], [-10.634, 4.423, -3.02], [-7.596, 4.423, -3.02], [-4.557, 4.423, -3.02], [-1.519, 1.426, -2.931], [-10.634, 1.426, -2.931], [-7.596, 1.426, -2.931], [-4.557, 1.426, -2.931], [0.0, 1.469, -1.897], [-9.115, 1.469, -1.897], [-6.076, 1.469, -1.897], [-3.038, 1.469, -1.897], [-1.519, 4.288, -1.087], [-10.634, 4.288, -1.087], [-7.596, 4.288, -1.087], [-4.557, 4.288, -1.087], [0.0, 3.079, -1.02], [-9.115, 3.079, -1.02], [-6.076, 3.079, -1.02], [-3.038, 3.079, -1.02], [0.0, 5.69, -0.913], [-9.115, 5.69, -0.913], [-6.076, 5.69, -0.913], [-3.038, 5.69, -0.913], [-1.519, 4.504, 0.913], [-10.634, 4.504, 0.913], [-7.596, 4.504, 0.913], [-4.557, 4.504, 0.913], [-1.519, 1.308, 1.02], [-10.634, 1.308, 1.02], [-7.596, 1.308, 1.02], [-4.557, 1.308, 1.02], [0.0, 0.099, 1.087], [-9.115, 0.099, 1.087], [-6.076, 0.099, 1.087], [-3.038, 0.099, 1.087], [-1.519, 2.918, 1.897], [-10.634, 2.918, 1.897], [-7.596, 2.918, 1.897], [-4.557, 2.918, 1.897], [0.0, 2.961, 2.931], [-9.115, 2.961, 2.931], [-6.076, 2.961, 2.931], [-3.038, 2.961, 2.931], [0.0, 5.772, 3.02], [-9.115, 5.772, 3.02], [-6.076, 5.772, 3.02], [-3.038, 5.772, 3.02], [-10.634, 0.006, 4.054], [-7.596, 0.006, 4.054], [-4.557, 0.006, 4.054], [-1.519, 0.006, 4.054], [0.0, 2.826, 4.864], [-9.115, 2.826, 4.864], [-6.076, 2.826, 4.864], [-3.038, 2.826, 4.864], [-10.634, 1.616, 4.931], [-7.596, 1.616, 4.931], [-4.557, 1.616, 4.931], [-1.519, 1.616, 4.931], [-10.623, 4.224, 5.036], [-7.595, 4.225, 5.036], [-4.564, 4.228, 5.04], [-1.528, 4.222, 5.027], [-0.007, 3.052, 6.849], [-3.038, 3.056, 6.87], [-6.088, 3.048, 6.876], [-9.106, 3.039, 6.883], [-0.007, 5.644, 6.911], [-6.089, 5.666, 6.974], [-3.043, 5.652, 6.965], [-9.103, 5.647, 6.977], [-1.522, 4.445, 7.034], [-10.633, 4.449, 7.035], [-4.572, 4.455, 7.043], [-7.591, 4.441, 7.05], [-0.011, 1.444, 7.777], [-3.044, 1.459, 7.829], [-6.112, 1.462, 7.876], [-9.077, 1.447, 7.868], [-10.653, 1.434, 8.806], [-1.507, 1.481, 8.84], [-4.562, 1.527, 8.852], [-7.596, 1.483, 8.957], [-10.668, 4.318, 8.967], [-1.5, 4.355, 8.986], [-4.571, 4.369, 8.985], [-7.581, 4.332, 9.007], [-9.134, 4.28, 9.982], [-3.037, 4.432, 9.989], [-12.154, 4.323, 10.06], [-6.072, 4.424, 10.06], [-10.658, 1.456, 10.694], [-4.564, 1.466, 10.762], [-1.51, 1.462, 10.77], [-3.03, 2.796, 10.898], [-3.034, 0.242, 10.866], [-9.203, 0.087, 10.913], [-9.185, 2.675, 10.884], [-0.004, 2.69, 10.927], [-7.601, 1.477, 11.005], [-6.052, 0.239, 10.952], [-12.132, 0.142, 11.009], [-6.0, 2.826, 11.04], [-9.111, 5.664, 12.861], [-3.097, 2.73, 12.864], [-5.817, 3.087, 13.14], [-11.903, 0.194, 13.176], [-8.098, 2.065, 13.544], [-2.066, 4.986, 13.722], [-7.774, 4.196, 13.629], [-1.707, 1.293, 13.64], [-4.103, 4.298, 13.895], [-10.15, 1.391, 13.93], [-4.008, 0.725, 14.185], [-10.018, 3.625, 14.216], [-0.171, 4.229, 14.413], [-6.272, 1.325, 14.406], [-6.03, 5.016, 14.762], [-12.098, 2.12, 14.765], [-8.384, 0.106, 15.206], [-2.332, 2.94, 15.195], [-10.95, 5.637, 15.461], [-4.903, 2.728, 15.453], [-7.487, 3.121, 15.805], [-1.377, 0.209, 15.859], [-9.852, 2.063, 16.174], [-3.758, 4.946, 16.146], [-9.546, 4.238, 16.4], [-3.48, 1.318, 16.387], [-11.867, 3.642, 16.834], [-5.754, 0.729, 16.858], [-11.861, 1.336, 16.858], [-5.787, 4.232, 16.845], [-8.125, 1.342, 17.264], [-2.035, 4.238, 17.259], [-7.819, 5.016, 17.527], [-1.75, 2.099, 17.509], [-10.172, 0.21, 17.953], [-4.114, 3.086, 17.938], [-0.633, 5.609, 18.234], [-6.73, 2.708, 18.214], [-9.349, 3.109, 18.527], [-3.27, 0.19, 18.506], [-11.708, 2.116, 18.96], [-5.62, 5.01, 18.934], [-11.385, 4.253, 19.197], [-5.332, 1.34, 19.193], [-1.655, 3.648, 19.549], [-7.651, 0.746, 19.631], [-1.598, 1.324, 19.582], [-7.654, 4.246, 19.613], [-9.968, 1.348, 20.08], [-3.909, 4.229, 20.077], [-9.659, 4.984, 20.298], [-3.623, 2.059, 20.315], [-12.042, 0.188, 20.649], [-5.991, 3.119, 20.6]]}}, {"contact_face": "(10-11)", "contact_strains_percent": [4.6, -3.9], "area_angstrom2": 35.3, "formula": "Ga32Ni25O48P12", "electron_barrier_eV": 0.46, "hole_barrier_eV": 3.73, "interface_energy_J_per_m2": 1.32, "k_mesh": [6, 6, 1], "largest_force_eV_per_angstrom": 0.079, "relaxation_settled": true, "thickest_mixed_layer_angstrom": 0.0, "contact_atoms": 37, "contact_atoms_over_3.6_angstrom_from_the_semiconductors": 25, "structure_from_the_learned_potential": {"lattice_angstrom": [[-6.077, 0.0, 0.0], [-3.038, -5.808, 0.0], [1.502, -0.03, 36.485]], "species": ["Ni", "Ni", "Ni", "Ni", "P", "Ni", "P", "P", "Ni", "Ni", "Ni", "O", "O", "O", "Ga", "O", "Ga", "Ga", "Ga", "O", "O", "O", "O", "Ga", "Ga", "Ga", "Ga", "O", "O", "O", "O", "O", "O", "O", "O", "Ga", "Ga", "Ga", "Ga", "O", "O", "O", "O", "Ga", "Ga", "Ga", "Ga", "O", "O", "O", "O", "O", "O", "O", "O", "Ga", "Ga", "Ga", "Ga", "O", "O", "O", "O", "Ga", "Ga", "Ga", "Ga", "O", "O", "O", "O", "O", "O", "O", "O", "Ga", "Ga", "Ga", "Ga", "O", "O", "O", "O", "Ga", "Ga", "Ga", "O", "Ga", "O", "O", "O", "Ni", "Ni", "Ni", "P", "P", "Ni", "P", "Ni", "Ni", "Ni", "Ni", "Ni", "P", "P", "Ni", "P", "Ni", "Ni", "Ni", "Ni", "Ni", "P", "P", "Ni", "P", "Ni"], "cartesian_positions_angstrom": [[-1.867, -2.814, -15.772], [-7.378, -5.351, -15.458], [-4.859, -2.102, -15.252], [-3.736, -4.298, -14.737], [-5.895, -4.135, -14.309], [-2.26, -0.501, -14.245], [-5.99, -0.395, -13.986], [-2.837, -2.628, -13.649], [-6.74, -2.341, -13.531], [-7.797, -4.549, -13.122], [-4.379, -1.36, -12.931], [-7.616, -4.221, -11.086], [-4.558, -4.13, -11.006], [-4.536, -1.55, -10.964], [-6.075, -2.886, -10.83], [-1.514, -1.627, -10.933], [-3.039, -2.888, -10.777], [-4.555, -5.764, -10.081], [-7.594, -5.755, -9.996], [-3.051, -5.74, -9.024], [-6.06, -5.743, -9.024], [-6.081, -2.916, -8.913], [-3.034, -2.916, -8.883], [-4.566, -2.886, -7.845], [-1.511, -2.869, -7.836], [-6.08, -0.049, -7.042], [-3.037, -0.056, -7.042], [-4.561, -1.256, -7.029], [-1.516, -1.256, -6.998], [-7.592, -4.467, -6.901], [-4.561, -4.467, -6.892], [-3.035, -5.654, -5.068], [-6.079, -5.656, -5.068], [-3.038, -3.038, -4.931], [-6.076, -3.038, -4.931], [-7.596, -4.247, -4.864], [-4.557, -4.247, -4.864], [-6.076, -1.428, -4.054], [-3.038, -1.428, -4.054], [-4.557, -1.385, -3.02], [-1.519, -1.385, -3.02], [-7.596, -4.382, -2.931], [-4.557, -4.382, -2.931], [-6.076, -4.339, -1.897], [-3.038, -4.339, -1.897], [-4.557, -1.52, -1.087], [-1.519, -1.52, -1.087], [-3.038, -2.729, -1.02], [-6.076, -2.729, -1.02], [-3.038, -0.118, -0.913], [-6.076, -0.118, -0.913], [-4.557, -1.303, 0.913], [-1.519, -1.303, 0.913], [-7.596, -4.5, 1.02], [-4.557, -4.5, 1.02], [-6.076, -5.709, 1.087], [-3.038, -5.709, 1.087], [-4.557, -2.89, 1.897], [-1.519, -2.89, 1.897], [-3.038, -2.847, 2.931], [-6.076, -2.847, 2.931], [-3.038, -0.036, 3.02], [-6.076, -0.036, 3.02], [-4.557, -5.802, 4.054], [-7.596, -5.802, 4.054], [-3.038, -2.982, 4.864], [-6.076, -2.982, 4.864], [-7.596, -4.192, 4.931], [-4.557, -4.192, 4.931], [-1.516, -1.575, 5.069], [-4.561, -1.574, 5.069], [-3.041, -2.764, 6.893], [-6.072, -2.764, 6.901], [-3.035, -0.167, 7.0], [-6.081, -0.169, 7.031], [-4.556, -1.367, 7.042], [-1.522, -1.374, 7.043], [-6.067, -4.361, 7.834], [-3.044, -4.345, 7.843], [-7.59, -4.317, 8.881], [-4.56, -4.316, 8.909], [-4.543, -1.492, 9.026], [-1.535, -1.496, 9.027], [-6.077, -1.476, 9.999], [-3.039, -1.467, 10.086], [-7.596, -4.343, 10.774], [-6.072, -5.605, 10.94], [-4.557, -4.345, 10.826], [-3.018, -5.681, 10.965], [-3.042, -3.104, 11.006], [-6.099, -3.014, 11.085], [-5.925, -0.069, 12.93], [-6.298, -2.693, 13.121], [-5.245, -4.903, 13.525], [-7.415, -4.615, 13.654], [-1.453, -1.039, 13.985], [-3.801, -0.934, 14.245], [-4.399, -3.112, 14.315], [-2.236, -2.943, 14.737], [-3.366, -5.134, 15.25], [-5.88, -1.887, 15.46], [-6.44, -4.428, 15.772], [-2.196, -0.818, 16.203], [-4.439, -0.563, 16.429], [-7.483, -2.764, 16.843], [-3.814, -2.756, 16.839], [-4.428, -4.954, 17.29], [-8.308, -4.708, 17.544], [-6.398, -1.116, 17.977], [-5.866, -3.635, 18.242], [-3.359, -0.35, 18.51], [-2.232, -2.566, 18.936], [-4.427, -2.32, 19.198], [-7.482, -4.508, 19.638], [-3.812, -4.52, 19.644], [-1.402, -0.902, 20.056], [-5.232, -0.645, 20.28]]}, "structure_relaxed_in_r2scan": {"lattice_angstrom": [[-6.077, 0.0, 0.0], [-3.038, -5.808, 0.0], [1.439, 0.059, 36.427]], "species": ["Ni", "Ni", "Ni", "Ni", "P", "Ni", "P", "P", "Ni", "Ni", "Ni", "O", "O", "O", "Ga", "O", "Ga", "Ga", "Ga", "O", "O", "O", "O", "Ga", "Ga", "Ga", "Ga", "O", "O", "O", "O", "O", "O", "O", "O", "Ga", "Ga", "Ga", "Ga", "O", "O", "O", "O", "Ga", "Ga", "Ga", "Ga", "O", "O", "O", "O", "O", "O", "O", "O", "Ga", "Ga", "Ga", "Ga", "O", "O", "O", "O", "Ga", "Ga", "Ga", "Ga", "O", "O", "O", "O", "O", "O", "O", "O", "Ga", "Ga", "Ga", "Ga", "O", "O", "O", "O", "Ga", "Ga", "Ga", "O", "Ga", "O", "O", "O", "Ni", "Ni", "Ni", "P", "P", "Ni", "P", "Ni", "Ni", "Ni", "Ni", "Ni", "P", "P", "Ni", "P", "Ni", "Ni", "Ni", "Ni", "Ni", "P", "P", "Ni", "P", "Ni"], "cartesian_positions_angstrom": [[-1.729, -2.889, -15.816], [-7.297, -5.397, -15.455], [-4.685, -2.106, -15.218], [-3.647, -4.322, -14.727], [-5.81, -4.152, -14.315], [-2.165, -0.513, -14.194], [-5.916, -0.402, -13.912], [-2.739, -2.641, -13.622], [-6.646, -2.363, -13.551], [-7.708, -4.56, -13.16], [-4.338, -1.444, -12.881], [-7.649, -4.216, -11.054], [-4.57, -4.12, -10.948], [-4.544, -1.538, -10.916], [-6.099, -2.871, -10.877], [-1.546, -1.621, -10.853], [-3.054, -2.881, -10.757], [-4.576, -5.754, -10.058], [-7.612, -5.739, -9.977], [-3.067, -5.735, -8.985], [-6.082, -5.732, -8.982], [-6.092, -2.91, -8.907], [-3.049, -2.914, -8.851], [-4.586, -2.882, -7.851], [-1.516, -2.863, -7.845], [-6.088, -0.05, -7.041], [-3.047, -0.059, -7.039], [-4.573, -1.262, -6.987], [-1.526, -1.261, -6.962], [-7.598, -4.46, -6.872], [-4.569, -4.463, -6.864], [-3.04, -5.648, -5.04], [-6.084, -5.65, -5.04], [-3.038, -3.038, -4.931], [-6.076, -3.038, -4.931], [-7.596, -4.247, -4.864], [-4.557, -4.247, -4.864], [-6.076, -1.428, -4.054], [-3.038, -1.428, -4.054], [-4.557, -1.385, -3.02], [-1.519, -1.385, -3.02], [-7.596, -4.382, -2.931], [-4.557, -4.382, -2.931], [-6.076, -4.339, -1.897], [-3.038, -4.339, -1.897], [-4.557, -1.52, -1.087], [-1.519, -1.52, -1.087], [-3.038, -2.729, -1.02], [-6.076, -2.729, -1.02], [-3.038, -0.118, -0.913], [-6.076, -0.118, -0.913], [-4.557, -1.303, 0.913], [-1.519, -1.303, 0.913], [-7.596, -4.5, 1.02], [-4.557, -4.5, 1.02], [-6.076, -5.709, 1.087], [-3.038, -5.709, 1.087], [-4.557, -2.89, 1.897], [-1.519, -2.89, 1.897], [-3.038, -2.847, 2.931], [-6.076, -2.847, 2.931], [-3.038, -0.036, 3.02], [-6.076, -0.036, 3.02], [-4.557, -5.802, 4.054], [-7.596, -5.802, 4.054], [-3.038, -2.982, 4.864], [-6.076, -2.982, 4.864], [-7.596, -4.192, 4.931], [-4.557, -4.192, 4.931], [-1.522, -1.582, 5.041], [-4.565, -1.579, 5.041], [-3.052, -2.768, 6.866], [-6.081, -2.771, 6.873], [-3.047, -0.163, 6.964], [-6.094, -0.161, 6.987], [-4.568, -1.365, 7.04], [-1.533, -1.373, 7.042], [-6.076, -4.368, 7.844], [-3.069, -4.349, 7.849], [-7.609, -4.319, 8.852], [-4.576, -4.324, 8.906], [-4.567, -1.5, 8.984], [-1.549, -1.497, 8.988], [-6.095, -1.493, 9.983], [-3.06, -1.481, 10.057], [-7.615, -4.354, 10.757], [-6.108, -5.614, 10.858], [-4.585, -4.364, 10.872], [-3.028, -5.693, 10.925], [-3.056, -3.116, 10.949], [-6.131, -3.021, 11.055], [-5.91, -0.017, 12.9], [-6.238, -2.7, 13.166], [-5.179, -4.9, 13.56], [-7.348, -4.618, 13.618], [-1.415, -1.054, 13.923], [-3.743, -0.934, 14.23], [-4.355, -3.109, 14.329], [-2.197, -2.947, 14.723], [-3.221, -5.17, 15.238], [-5.847, -1.878, 15.464], [-6.378, -4.389, 15.798], [-2.137, -0.797, 16.164], [-4.402, -0.526, 16.385], [-7.457, -2.734, 16.824], [-3.775, -2.709, 16.832], [-4.389, -4.92, 17.244], [-8.276, -4.679, 17.535], [-6.371, -1.09, 17.968], [-5.843, -3.611, 18.203], [-3.339, -0.32, 18.466], [-2.204, -2.534, 18.909], [-4.405, -2.292, 19.197], [-7.458, -4.481, 19.612], [-3.79, -4.493, 19.611], [-1.364, -0.879, 20.062], [-5.189, -0.606, 20.281]]}}, {"contact_face": "(10-11)", "contact_strains_percent": [4.6, -3.9], "area_angstrom2": 35.3, "formula": "Ga32Ni25O48P12", "electron_barrier_eV": 0.53, "hole_barrier_eV": 3.66, "interface_energy_J_per_m2": 1.32, "k_mesh": [6, 6, 1], "largest_force_eV_per_angstrom": 0.091, "relaxation_settled": true, "thickest_mixed_layer_angstrom": 0.0, "contact_atoms": 37, "contact_atoms_over_3.6_angstrom_from_the_semiconductors": 26, "structure_from_the_learned_potential": {"lattice_angstrom": [[-6.077, 0.0, 0.0], [-3.038, -5.808, 0.0], [1.506, 2.874, 36.48]], "species": ["Ni", "Ni", "Ni", "Ni", "P", "Ni", "P", "P", "Ni", "Ni", "Ni", "O", "O", "O", "O", "Ga", "Ga", "Ga", "Ga", "O", "O", "O", "O", "Ga", "Ga", "Ga", "Ga", "O", "O", "O", "O", "O", "O", "O", "O", "Ga", "Ga", "Ga", "Ga", "O", "O", "O", "O", "Ga", "Ga", "Ga", "Ga", "O", "O", "O", "O", "O", "O", "O", "O", "Ga", "Ga", "Ga", "Ga", "O", "O", "O", "O", "Ga", "Ga", "Ga", "Ga", "O", "O", "O", "O", "O", "O", "O", "O", "Ga", "Ga", "Ga", "Ga", "O", "O", "O", "O", "Ga", "Ga", "Ga", "Ga", "O", "O", "O", "O", "Ni", "Ni", "Ni", "P", "P", "Ni", "P", "Ni", "Ni", "Ni", "Ni", "Ni", "P", "P", "Ni", "P", "Ni", "Ni", "Ni", "Ni", "Ni", "P", "P", "Ni", "P", "Ni"], "cartesian_positions_angstrom": [[-4.198, -2.94, -15.764], [-4.751, -0.402, -15.452], [-7.251, -3.65, -15.245], [-2.309, -1.462, -14.738], [-6.225, -1.628, -14.298], [-3.791, -5.257, -14.242], [-6.132, -5.363, -13.985], [-3.211, -3.128, -13.653], [-5.382, -3.419, -13.498], [-4.321, -1.211, -13.114], [-7.745, -4.397, -12.938], [-4.53, -1.534, -11.062], [-1.518, -1.623, -10.978], [-7.615, -4.202, -10.977], [-4.561, -4.127, -10.964], [-6.079, -2.868, -10.827], [-3.038, -2.87, -10.771], [-4.554, -5.785, -10.082], [-7.592, -5.798, -9.992], [-6.057, -5.766, -9.022], [-3.051, -5.764, -9.024], [-6.074, -2.891, -8.912], [-3.04, -2.893, -8.88], [-1.51, -2.867, -7.839], [-4.565, -2.883, -7.836], [-3.034, -0.058, -7.039], [-6.078, -0.053, -7.04], [-4.558, -1.256, -7.014], [-1.514, -1.26, -6.986], [-7.59, -4.467, -6.908], [-4.558, -4.47, -6.895], [-3.036, -5.653, -5.066], [-6.078, -5.655, -5.067], [-3.038, -3.038, -4.931], [-6.076, -3.038, -4.931], [-7.596, -4.247, -4.864], [-4.557, -4.247, -4.864], [-6.076, -1.428, -4.054], [-3.038, -1.428, -4.054], [-4.557, -1.385, -3.02], [-1.519, -1.385, -3.02], [-7.596, -4.382, -2.931], [-4.557, -4.382, -2.931], [-6.076, -4.339, -1.897], [-3.038, -4.339, -1.897], [-4.557, -1.52, -1.087], [-1.519, -1.52, -1.087], [-3.038, -2.729, -1.02], [-6.076, -2.729, -1.02], [-3.038, -0.118, -0.913], [-6.076, -0.118, -0.913], [-4.557, -1.303, 0.913], [-1.519, -1.303, 0.913], [-7.596, -4.5, 1.02], [-4.557, -4.5, 1.02], [-6.076, -5.709, 1.087], [-3.038, -5.709, 1.087], [-4.557, -2.89, 1.897], [-1.519, -2.89, 1.897], [-3.038, -2.847, 2.931], [-6.076, -2.847, 2.931], [-3.038, -0.036, 3.02], [-6.076, -0.036, 3.02], [-4.557, -5.802, 4.054], [-7.596, -5.802, 4.054], [-3.038, -2.982, 4.864], [-6.076, -2.982, 4.864], [-7.596, -4.192, 4.931], [-4.557, -4.192, 4.931], [-1.521, -1.575, 5.066], [-4.555, -1.576, 5.066], [-6.079, -2.759, 6.897], [-3.036, -2.763, 6.908], [-6.075, -0.163, 6.99], [-3.042, -0.166, 7.018], [-1.518, -1.363, 7.039], [-4.561, -1.368, 7.04], [-6.084, -4.345, 7.838], [-3.03, -4.363, 7.839], [-4.559, -4.34, 8.88], [-7.594, -4.342, 8.91], [-1.503, -1.465, 9.021], [-4.573, -1.468, 9.024], [-3.037, -1.433, 9.995], [-6.077, -1.445, 10.083], [-4.557, -4.36, 10.773], [-7.598, -4.361, 10.824], [-6.082, -3.105, 10.963], [-3.058, -3.031, 10.978], [-3.036, -5.609, 10.984], [-6.052, -5.698, 11.066], [-3.201, -2.83, 12.937], [-2.814, -0.211, 13.117], [-6.914, -3.812, 13.52], [-4.742, -4.102, 13.657], [-1.587, -1.867, 13.985], [-5.323, -1.973, 14.241], [-7.759, -5.604, 14.307], [-0.805, 0.035, 14.74], [-2.721, -3.581, 15.251], [-3.242, -1.024, 15.454], [-5.726, -4.296, 15.773], [-6.925, -2.093, 16.201], [-4.681, -2.35, 16.425], [-1.64, -0.15, 16.845], [-5.308, -0.16, 16.841], [-7.733, -3.766, 17.289], [-3.853, -4.015, 17.544], [-2.726, -1.798, 17.974], [-6.294, -5.085, 18.24], [-5.763, -2.565, 18.507], [-0.814, -0.349, 18.94], [-4.694, -0.594, 19.195], [-4.68, -4.215, 19.638], [-2.27, -4.2, 19.635], [-1.646, -2.01, 20.058], [-3.887, -2.272, 20.277]]}, "structure_relaxed_in_r2scan": {"lattice_angstrom": [[-6.077, 0.0, 0.0], [-3.038, -5.808, 0.0], [1.561, 2.783, 36.435]], "species": ["Ni", "Ni", "Ni", "Ni", "P", "Ni", "P", "P", "Ni", "Ni", "Ni", "O", "O", "O", "O", "Ga", "Ga", "Ga", "Ga", "O", "O", "O", "O", "Ga", "Ga", "Ga", "Ga", "O", "O", "O", "O", "O", "O", "O", "O", "Ga", "Ga", "Ga", "Ga", "O", "O", "O", "O", "Ga", "Ga", "Ga", "Ga", "O", "O", "O", "O", "O", "O", "O", "O", "Ga", "Ga", "Ga", "Ga", "O", "O", "O", "O", "Ga", "Ga", "Ga", "Ga", "O", "O", "O", "O", "O", "O", "O", "O", "Ga", "Ga", "Ga", "Ga", "O", "O", "O", "O", "Ga", "Ga", "Ga", "Ga", "O", "O", "O", "O", "Ni", "Ni", "Ni", "P", "P", "Ni", "P", "Ni", "Ni", "Ni", "Ni", "Ni", "P", "P", "Ni", "P", "Ni", "Ni", "Ni", "Ni", "Ni", "P", "P", "Ni", "P", "Ni"], "cartesian_positions_angstrom": [[-4.316, -2.863, -15.813], [-4.826, -0.35, -15.463], [-7.442, -3.636, -15.227], [-2.408, -1.425, -14.725], [-6.32, -1.593, -14.322], [-3.888, -5.226, -14.212], [-6.212, -5.342, -13.92], [-3.322, -3.1, -13.618], [-5.491, -3.379, -13.543], [-4.425, -1.181, -13.163], [-7.796, -4.31, -12.896], [-4.517, -1.532, -11.028], [-1.519, -1.627, -10.918], [-7.626, -4.204, -10.921], [-4.54, -4.127, -10.867], [-6.065, -2.878, -10.87], [-3.037, -2.866, -10.748], [-4.548, -5.791, -10.046], [-7.589, -5.806, -9.972], [-6.059, -5.77, -8.976], [-3.04, -5.771, -8.974], [-6.068, -2.893, -8.897], [-3.032, -2.89, -8.841], [-1.495, -2.866, -7.838], [-4.566, -2.888, -7.838], [-3.032, -0.071, -7.032], [-6.07, -0.063, -7.033], [-4.555, -1.274, -6.961], [-1.508, -1.269, -6.941], [-7.587, -4.467, -6.876], [-4.558, -4.475, -6.867], [-3.032, -5.645, -5.035], [-6.074, -5.648, -5.035], [-3.038, -3.038, -4.931], [-6.076, -3.038, -4.931], [-7.596, -4.247, -4.864], [-4.557, -4.247, -4.864], [-6.076, -1.428, -4.054], [-3.038, -1.428, -4.054], [-4.557, -1.385, -3.02], [-1.519, -1.385, -3.02], [-7.596, -4.382, -2.931], [-4.557, -4.382, -2.931], [-6.076, -4.339, -1.897], [-3.038, -4.339, -1.897], [-4.557, -1.52, -1.087], [-1.519, -1.52, -1.087], [-3.038, -2.729, -1.02], [-6.076, -2.729, -1.02], [-3.038, -0.118, -0.913], [-6.076, -0.118, -0.913], [-4.557, -1.303, 0.913], [-1.519, -1.303, 0.913], [-7.596, -4.5, 1.02], [-4.557, -4.5, 1.02], [-6.076, -5.709, 1.087], [-3.038, -5.709, 1.087], [-4.557, -2.89, 1.897], [-1.519, -2.89, 1.897], [-3.038, -2.847, 2.931], [-6.076, -2.847, 2.931], [-3.038, -0.036, 3.02], [-6.076, -0.036, 3.02], [-4.557, -5.802, 4.054], [-7.596, -5.802, 4.054], [-3.038, -2.982, 4.864], [-6.076, -2.982, 4.864], [-7.596, -4.192, 4.931], [-4.557, -4.192, 4.931], [-1.519, -1.582, 5.034], [-4.552, -1.584, 5.034], [-6.074, -2.757, 6.869], [-3.028, -2.763, 6.876], [-6.064, -0.153, 6.945], [-3.034, -0.15, 6.964], [-1.511, -1.352, 7.032], [-4.55, -1.36, 7.033], [-6.083, -4.344, 7.84], [-3.014, -4.364, 7.839], [-4.549, -4.341, 8.845], [-7.587, -4.339, 8.897], [-1.498, -1.453, 8.977], [-4.555, -1.452, 8.975], [-3.028, -1.422, 9.976], [-6.063, -1.433, 10.047], [-4.551, -4.357, 10.752], [-7.578, -4.347, 10.865], [-6.055, -3.096, 10.871], [-3.06, -3.023, 10.933], [-3.031, -5.596, 10.915], [-6.034, -5.693, 11.03], [-3.212, -2.891, 12.91], [-2.884, -0.217, 13.167], [-6.983, -3.823, 13.55], [-4.814, -4.108, 13.612], [-1.627, -1.862, 13.928], [-5.379, -1.984, 14.235], [-7.803, -5.612, 14.332], [-0.848, 0.033, 14.721], [-2.854, -3.561, 15.242], [-3.272, -1.04, 15.466], [-5.782, -4.331, 15.794], [-6.983, -2.112, 16.17], [-4.72, -2.385, 16.389], [-1.665, -0.173, 16.823], [-5.343, -0.191, 16.824], [-7.772, -3.796, 17.252], [-3.886, -4.038, 17.542], [-2.759, -1.816, 17.966], [-6.317, -5.106, 18.207], [-5.792, -2.594, 18.471], [-0.845, -0.376, 18.906], [-4.72, -0.619, 19.193], [-4.705, -4.24, 19.618], [-2.295, -4.235, 19.628], [-1.685, -2.029, 20.06], [-3.939, -2.304, 20.277]]}}], "notes_on_the_results": {"notes": ["the search could add or remove atoms at the chemical potentials given, as if from a reservoir, and the interface energy includes what that gained; had the two crystals been their only source, with pure elements left over, the same cells would give 1.45 J/m², or less if those elements reacted in turn", "the valence edge is the highest level on the k-mesh, without spin–orbit coupling, so the gap and the hole barrier may be a little over this method's converged values"]}, "run_times": ["structure search with the learned potential PET-MAD, 3 runs (117 to 235 atoms): 456 to 1,262 s each on 16 vCPUs (AMD EPYC, Intel Xeon).", "r²SCAN relaxation, 3 runs (117 to 235 atoms): 221 to 494 s each on 16 vCPUs (AMD EPYC, Intel Xeon).", "r²SCAN single point (235 atoms): 2,452 s on 16 vCPUs (AMD EPYC).", "r²SCAN single point, 2 runs (117 atoms): 146 to 187 s each on 16 vCPUs (AMD EPYC)."]}